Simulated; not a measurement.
{"reaction": "Cu(OEt) → CuH + MeCHO", "what": "β-Hydride elimination from OEt in ethoxocopper, in the gas", "ligands": {"OEt": "ethoxo"}, "about": "Each species is calculated as one uncharged molecule in vacuum, in its lowest form found, whatever its form in a real solid, liquid or vapour. Molecules are chosen to fill series, and some have never been made.", "series": ["β-Hydride elimination from OEt in M(OEt), in the gas", "β-Hydride elimination from X in CuX, in the gas"], "method": {"program": "The DFT code, in Gaussian basis sets, with all electrons and scalar relativity (X2C).", "structures": "Shapes, conformers and spins were searched with the learned potential OrbMol-v2. The lowest few of each spin were then relaxed in PBE0-D3(BJ), which also gave the harmonic vibrations. That used x2c-TZVPPall on C and H, and the energies' basis on other atoms.", "energies": "Single points on those structures, each with a search for lower electronic states, in x2c-TZVPPall (quadruple zeta from K on) with added diffuse functions, and with no counterpoise correction. Open shells are unrestricted, and so is a singlet where that lowers it. Each species has the spin that is lowest in ωB97M-V, which is the main method. ωB97M(2) is a double hybrid. Its second-order term can fail badly for a partly filled d shell, above all in the first row.", "CCSD(T)": "On restricted Hartree–Fock orbitals, in x2c-TZVPPall, plus MP2's change on going to x2c-QZVPPall with added diffuse functions. Hf to Hg instead have cc-pwCVTZ-PP and cc-pwCVQZ-PP, with core potentials. The valence is correlated, with any shells just under it, and the rest is frozen. It isn't extrapolated to a complete basis.", "thermal_terms": "An ideal gas at 1 bar, of rigid rotors with PBE0-D3(BJ)'s unscaled harmonic vibrations. The entropy of modes under about 100 cm⁻¹ is damped by Grimme's formula. Only one conformer counts, so entropies and free energies of floppy molecules are rough. All the methods share these terms, and the spin–orbit shift.", "charges_and_bond_orders": "Intrinsic charges and spin populations come from the DFT code's own form of intrinsic atomic orbitals, and bond orders are Wiberg–Mayer indices in similar orbitals.", "spin_orbit_coupling": "Only degenerate radicals' first-order lowering is counted, from their PBE0 orbitals, or for a free atom from the DFT code's built-in PBE atom."}, "check_against_measurements": "This kind of step is unchecked, as the check had no such case. On 16 measured enthalpies of reductive elimination (of H2, CH4, SiH4 or a halogen, mostly from groups 13 and 14), ωB97M-V is off by a mean of 11 kJ/mol (3.7%), and passes the marks that were set beforehand.", "check_of_the_search": "Of 139 random reactions that were searched again, with 2.5 times the effort and other random starts, 0 of 263 species and 2 of 32 saddles came out over 4 kJ/mol lower. The largest fall in a barrier was 41 kJ/mol (13%). The reaction enthalpies moved by a mean of 0.1 kJ/mol (0.04%). That leaves out 1 whose repeat hadn't ended.", "products_less_reactants": {"enthalpy_at_298_K_kJ_per_mol": {"ωB97M-V": 47.0, "PBE0-D3(BJ)": 54.9, "r²SCAN-D4": 57.4, "ωB97M(2)": 55.2, "CCSD(T)": 56.7}, "agreement": "The 5 values agree on its sign. They span 10 kJ/mol, or 22% of ωB97M-V's.", "its_parts_kJ_per_mol": {"ωB97M-V electronic energy": 66.1, "spin–orbit shift": 0.0, "PBE0-D3(BJ) zero-point energy": -23.8, "heating to 298 K": 4.8}, "PBE0-D3(BJ)_entropy_at_298_K_J_per_mol_K": 139, "ωB97M-V_Gibbs_energy_at_1_bar_kJ_per_mol": {"298 K": 6, "500 K": -23, "700 K": -52}, "D3(BJ)_dispersion's_part_of_PBE0's_value_kJ_per_mol": 5.8}, "barrier": {"path": "One step, in the reactant's spin, in which a hydrogen moves from the ligand's β carbon to the centre, through a four-membered ring. No other mechanism was searched, and one may be faster.", "search": "It's the lowest found in 16 tries with the learned potential OrbMol-v2, refined in PBE0-D3(BJ). It was followed downhill to both sides in PBE0-D3(BJ) too.", "check_against_measurements": "This reaction counts as unchecked, as the check had too few cases like it. A check on 9 measured activation energies (of β-hydride elimination from alkyls of B, Al and Ga, and of the decay of SiH4, Si2H6 and GeH4) missed its marks, as only 5 gave a saddle in PBE0. With ωB97M-V added for such saddles, 9 of the same cases give one, and ωB97M-V is off by a mean of 10 kJ/mol (6.3%), and most on Si2H6, whose saddle lies under its products. Its changes between like molecules are 83% off, and too few are clear for a verdict.", "from_the_separate_reactants_to_the_saddle_without_tunnelling": {"enthalpy_at_298_K_kJ_per_mol": {"ωB97M-V": 98.2, "PBE0-D3(BJ)": 99.4, "r²SCAN-D4": 97.4, "ωB97M(2)": 100.4, "CCSD(T)": 91.8}, "agreement": "The 5 values agree on its sign. They span 9 kJ/mol, or 9% of ωB97M-V's.", "its_parts_kJ_per_mol": {"ωB97M-V electronic energy": 114.4, "spin–orbit shift": 0.0, "PBE0-D3(BJ) zero-point energy": -15.6, "heating to 298 K": -0.7}, "PBE0-D3(BJ)_entropy_at_298_K_J_per_mol_K": -7, "ωB97M-V_Gibbs_energy_at_1_bar_kJ_per_mol": {"298 K": 100, "500 K": 101, "700 K": 101}, "D3(BJ)_dispersion's_part_of_PBE0's_value_kJ_per_mol": -0.3}, "saddle_in_PBE0-D3(BJ)": {"imaginary_wavenumber_cm⁻¹": 844, "breaking": [{"bond": "C–H", "length_Å": 1.53, "order": 0.5}, {"bond": "Cu–O", "length_Å": 1.951, "order": 0.19}], "forming": [{"bond": "Cu–H", "length_Å": 1.594, "order": 0.24}], "moving_hydrogen's_intrinsic_charge_e": -0.24, "centre's_intrinsic_charge_e": 0.81, "atoms_Å": "Cu 0.000 0.000 0.000; C 0.783 2.899 -0.979; C 1.231 1.620 -0.320; O 0.917 1.439 0.946; H -0.280 3.074 -0.811; H 1.338 3.716 -0.508; H 0.992 2.899 -2.049; H 2.252 1.333 -0.617; H 0.611 0.645 -1.323"}}, "rates": {"method": "Transition-state theory for this one path, with no tunnelling or recrossing. It's capped where the step or its reverse would outrun the collisions of hard spheres 5 Å across. It's the forward rate alone, in the high-pressure limit, so a small molecule at a reactor's pressure can be far slower, and a surface far faster. The rates aren't checked against measurements, and an error of 10 kJ/mol changes one 8-fold at 300 °C. The methods share their entropies, whose error can be tenfold too, and isn't in the spread.", "200 °C": {"log10_of_the_rate_per_s": {"ωB97M-V": 1.9, "PBE0-D3(BJ)": 1.7, "r²SCAN-D4": 1.9, "ωB97M(2)": 1.6, "CCSD(T)": 2.6}, "spread_across_methods_in_powers_of_ten": 0.9, "in_ωB97M-V": {"set_by": "the saddle", "ΔH_kJ_per_mol": 98, "log10_of_the_prefactor_of_exp(−ΔH/RT)_per_s": 12.7}}, "300 °C": {"log10_of_the_rate_per_s": {"ωB97M-V": 3.9, "PBE0-D3(BJ)": 3.7, "r²SCAN-D4": 3.9, "ωB97M(2)": 3.7, "CCSD(T)": 4.4}, "spread_across_methods_in_powers_of_ten": 0.8, "in_ωB97M-V": {"set_by": "the saddle", "ΔH_kJ_per_mol": 98, "log10_of_the_prefactor_of_exp(−ΔH/RT)_per_s": 12.8}}, "400 °C": {"log10_of_the_rate_per_s": {"ωB97M-V": 5.3, "PBE0-D3(BJ)": 5.2, "r²SCAN-D4": 5.3, "ωB97M(2)": 5.1, "CCSD(T)": 5.8}, "spread_across_methods_in_powers_of_ten": 0.7, "in_ωB97M-V": {"set_by": "the saddle", "ΔH_kJ_per_mol": 98, "log10_of_the_prefactor_of_exp(−ΔH/RT)_per_s": 12.9}}}, "species": [{"species": "Cu(OEt)", "name": "ethoxocopper", "formula": "C2H5CuO", "spin": "singlet", "spins_tried": ["singlet", "triplet"], "starts_relaxed": {"by the learned potential": 30, "by DFT, until clearly higher": 3}, "in_PBE0-D3(BJ)": {"bonds_to_the_centre": [{"ligand": "OEt", "count": 1, "distances_Å": {"Cu–O": 1.771}, "bond_order": 0.68, "relaxed_force_constant_N_per_m": 284, "ligand's_intrinsic_charge_e": -0.59}], "centre's_charge_e": {"intrinsic": 0.59, "Bader": 0.56}, "dipole_moment_D": 3.31, "highest_filled_level_eV": -6.33, "orbital_gap_eV": 3.77, "zero_point_energy_kJ_per_mol": 181.3, "entropy_at_298_K_J_per_mol_K": 320, "strongest_harmonic_infrared_bands_[cm⁻¹,km/mol]": [[1146, 83], [1164, 33], [1390, 36], [2959, 104], [3089, 54]], "atoms_Å": "Cu 0.000 0.000 0.000; C -0.173 1.225 -2.910; C 0.048 -0.265 -2.740; O -0.422 -0.780 -1.533; H -1.229 1.471 -2.786; H 0.397 1.781 -2.156; H 0.151 1.567 -3.897; H 1.116 -0.491 -2.887; H -0.492 -0.794 -3.539"}}, {"species": "CuH", "name": "copper monohydride", "formula": "HCu", "spin": "singlet", "spins_tried": ["singlet", "triplet"], "starts_relaxed": {"by the learned potential": 14, "by DFT, until clearly higher": 2}, "in_PBE0-D3(BJ)": {"bonds_to_the_centre": [{"ligand": "H", "count": 1, "distances_Å": {"Cu–H": 1.461}, "bond_order": 0.94, "relaxed_force_constant_N_per_m": 223, "ligand's_intrinsic_charge_e": -0.25}], "centre's_charge_e": {"intrinsic": 0.25, "Bader": 0.21}, "dipole_moment_D": 2.61, "highest_filled_level_eV": -6.66, "orbital_gap_eV": 4.7, "zero_point_energy_kJ_per_mol": 11.7, "entropy_at_298_K_J_per_mol_K": 196, "strongest_harmonic_infrared_bands_[cm⁻¹,km/mol]": [[1954, 57]], "atoms_Å": "Cu 0.000 0.000 0.000; H -1.442 0.007 -0.235"}}, {"species": "MeCHO", "name": "acetaldehyde", "formula": "C2H4O", "smiles": "CC=O", "spin": "singlet"}], "run_times": ["search over shapes, conformers and spins, with the learned potential OrbMol-v2, 3 runs (2 to 9 atoms): 13 to 32 s each on 4 vCPUs (AMD EPYC).", "PBE0-D3(BJ) relaxations and vibrations, in the DFT code, 3 runs (2 to 9 atoms): 21 to 238 s each on 4 vCPUs (AMD EPYC).", "single points in four functionals, with PBE0's charges and bond orders, in the DFT code, 4 runs (2 to 9 atoms): 18 to 323 s each on 4 vCPUs (AMD EPYC).", "CCSD(T) in a triple-zeta basis, and MP2 in a quadruple-zeta one, in the DFT code, 2 runs (9 atoms): 61 to 66 s each on 8 vCPUs (AMD EPYC).", "CCSD(T) in a triple-zeta basis, and MP2 in a quadruple-zeta one, in the DFT code, 2 runs (2 to 7 atoms): 7 to 10 s each on 4 vCPUs (AMD EPYC).", "search for the saddle point, with the learned potential OrbMol-v2 (9 atoms): 95 s on 4 vCPUs (AMD EPYC).", "PBE0-D3(BJ) saddle search and vibrations, in the DFT code (9 atoms): 252 s on 4 vCPUs (AMD EPYC)."]}